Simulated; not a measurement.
{"formula": "Co4Nb2O9", "space_group": "C2/c", "property": "the electronic and static permittivities, Born charges and optical vibrations at Γ", "method": {"name": "the dielectric response, starting from the crystal as relaxed in BLYP", "program": "Our DFT code and perhaps", "as_run": ["Our DFT code calculated the response to a field by perturbation theory in BLYP, for the relaxed crystal, in its magnetic order."], "in_general": "Perturbation theory gives the electronic permittivity and, except in most magnets, the Born charges. Where it can't take the ground state's functional, another stands in. Harmonic vibrations give the ions' part. Against measurements, r²SCAN's electronic permittivity was typically 5% off (HSE06's 2%), at worst 31% high or 66% low, and the top frequency 3%. Across 120 crystals, r²SCAN's static permittivity was typically 4% off below 20, and 21% above. Our DFT code gives the electrons' response and force constants. A repeat uses VASP. Our own scripts take slopes where runs give only forces or Berry phases, impose symmetry and sum rules, find the modes, and apply Gonze and Lee's formulas.", "caveats": ["In our tests r²SCAN's ε∞ was 7% above measurement in GaAs, but 29% in Cu₂O, whose band edge has d states."]}, "caution": "Some of these results are doubtful; see the notes after them.", "structure": {"cell": {"a": 9.126, "b": 5.132, "c": 14.498, "beta": 92.51}, "sites": [["Co", "8f", 0.1703, 0.0083, 0.309], ["Co", "8f", 0.171, 0.0084, 0.5108], ["Nb", "8f", 0.0116, 0.4959, 0.6428], ["O", "4e", 0, 0.2073, 0.25], ["O", "8f", 0.0056, 0.1744, 0.9207], ["O", "8f", 0.1454, 0.3447, 0.7509], ["O", "8f", 0.1597, 0.3164, 0.4127], ["O", "8f", 0.1709, 0.3446, 0.0834]], "relaxed_in": "BLYP", "starting_structure": "a measured one from the Crystallography Open Database"}, "values": {"electronic_permittivity": null, "static_permittivity": null, "refractive_index": null, "birefringence": null, "lowest_optical_vibration_at_Γ_in_cm⁻¹": null, "highest_vibration_at_Γ_without_the_longitudinal_shift_in_cm⁻¹": null, "highest_vibration_at_Γ_with_the_longitudinal_shift_in_cm⁻¹": null}, "notes_on_the_results": {"notes": ["Our DFT code calculated the response to a field by perturbation theory in BLYP, for the relaxed crystal, in its magnetic order.", "This tool's values are printed only as calculated, and are too unsure to count as results. In BLYP the least direct gap is only 0.15 eV, under our limit of 0.3 eV, below which the response to a field may not be converged.", "Electronic permittivity ε∞, with the ions held: 25.90 along b, and from 12.03 to 18.11 in the plane of a and c, with a mean of 18.68. Well below the gap and above the vibrations, the mean gives a refractive index of 4.322, and the birefringence is 1.621. In BLYP, whose gaps are usually too narrow, the least direct gap is only 0.15 eV, so the index and the figures that follow from it may be too large. In our tests r²SCAN's ε∞ was 7% above measurement in GaAs, but 29% in Cu₂O, whose band edge has d states.", "Born charges in e, as means over directions, with their range over an element's sites: Co +2.39 to +2.71, Nb +6.08, O −2.66 to −2.21.", "The run for the vibrations at Γ was stopped at our time limit, so neither they nor the static permittivity are given."], "on_the_method": {"caveats": ["This tool's values are printed only as calculated, and are too unsure to count as results.", "In BLYP, whose gaps are usually too narrow, the least direct gap is only 0.15 eV, so the index and the figures that follow from it may be too large."]}}, "run_times": {"this_calculation": ["Our DFT code, BLYP DFPT Γ-point phonons, permittivity and Born charges with their ground state, unfinished (60 atoms, 60 k-points, spin-polarised): 20 h on 32 vCPUs (AMD EPYC).", "Our DFT code, BLYP DFPT permittivity and Born charges with their ground state (60 atoms, 60 k-points, 240-point k-mesh for the field's response in a reduced basis, spin-polarised): 41 min on 32 vCPUs (AMD EPYC).", "Together these used 662 vCPU-hours."]}}